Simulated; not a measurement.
{"formula": "LaFeO3", "space_group": "Pnma", "property": "band gap", "method": {"name": "HSE06, without phonons or spin–orbit coupling", "program": "dft", "known_error": "In our tests on 44 magnetic insulators of 3d metals, HSE06 missed the measured gap, mostly an edge of absorption, by 0.7 eV on average, and was usually too wide."}, "notes": ["Excitations within a partly filled d shell can absorb light far below this gap.", "Coordinates of k are in the reciprocal axes of the conventional cell.", "The remaining notes are on the crystal's structure and ground state.", "r²SCAN+U can choose the wrong magnetic order, or give one to a crystal that really has none."], "structure": {"cell": {"a": 5.588, "b": 7.868, "c": 5.558}, "sites": [["La", "4c", 0.0328, 0.25, 0.4928], ["Fe", "4a", 0, 0, 0], ["O", "4c", 0.4838, 0.25, 0.5768], ["O", "8d", 0.2157, 0.541, 0.7163]], "relaxed_in": "r²SCAN+U (U = 2.5 eV on Fe)", "starting_structure": "a measured one from the Crystallography Open Database"}, "values": {"band_gap_eV": 3.65, "gap_type": "direct", "valence_top_at": "zone-boundary point k = (0, 0.5, 0.5)", "conduction_bottom_at": "zone-boundary point k = (0, 0.5, 0.5)", "least_direct_gap_eV": 3.65, "sizes_of_the_largest_moments_within_atomic_spheres_μB": {"Fe": 3.98}}, "measured": ["Measured: ordered moment 4.4 μB (orthorhombic perovskite, for Fe, neutron diffraction).", "Measured: ordered moment 4.6 μB (for Fe).", "Measured: ordered moment 4.65 μB (for Fe, 43 K, neutron powder diffraction)."], "ground_state": {"method": "r²SCAN+U", "program": "dft", "energy_above_hull_meV_per_atom": 0, "band_gap_eV": 2.68, "magnetic_order": "antiferromagnetic"}, "run_times": {"this_property": ["HSE06 single point with band energies (20 atoms, 36 k-points, bands at 4 k-points, spin-polarised): 5.2 min on 16 vCPUs (AMD EPYC)."]}}